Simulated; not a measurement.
{"formula": "NdS2", "space_group": "P2_1/c", "property": "large polarons", "method": {"name": "r²SCAN, by Fröhlich's model and Feynman's solution of it, from the band masses, the Born charges and the vibrations at Γ", "program": "our DFT code", "known_error": "In our tests on six simple semiconductors and halides, the electrons' coupling lay within 20% of the value that follows from measurements in five (listed by Devreese, arXiv:cond-mat/0004497) and was half of it in CuCl (whose measured phonon we took from memory), and holes, edges of d or f bands and compounds of Pb, Bi or Po weren't tested; none of those tests used our PAW files with 4f in the core."}, "notes": ["With 4f held in the core, the band edges are those of the other electrons, and the real crystal may have a 4f level between them.", "Masses are in electron masses, at the polar phonons' energy from each band edge, and α is the Fröhlich coupling. The model leaves out short-range forces, which can trap a carrier whatever its α.", "Here k is in the reciprocal vectors of the cell that is given.", "The remaining notes are on the crystal's structure and ground state.", "Nd is calculated as trivalent, with its 4f electrons held in the core, so their moment and levels are left out. Its PAW file is pslibrary's, regenerated with an added f projector that was set by agreement with VASP."], "caution": "Some of these results are doubtful; see the notes after them.", "values": {"electron_frohlich_coupling": 0.918, "electron_polaron_binding_meV": 29, "electron_polaron_mass_m_e": 0.45, "hole_frohlich_coupling": 1.23, "hole_polaron_binding_meV": 39, "hole_polaron_mass_m_e": 0.68, "mean_longitudinal_polar_phonon_meV": 31}, "structure": {"cell": {"a": 8.13, "b": 4.052, "c": 8.074, "beta": 90.05}, "sites": [["Nd", "4e", 0.2244, 0.2099, 0.3704], ["S", "4e", 0.1328, 0.7383, 0.1255], ["S", "4e", 0.4973, 0.6545, 0.3928]], "relaxed_in": "r²SCAN", "starting_structure": "a calculated one from the Materials Project"}, "ground_state": {"method": "r²SCAN", "program": "our DFT code", "energy_above_hull_meV_per_atom": 0, "magnetic_order_without_4f_moments": "none"}, "notes_on_the_results": {"notes": ["ε∞ is 8.14 and ε₀ is 18.9, and 1/ε∞ − 1/ε₀, as a mean over directions, is 0.0701. The longitudinal polar modes that screen most lie between 22 and 38 meV.", "Electrons, at Γ: the conductivity mass is 0.38, and α uses ⟨√m⟩² = 0.39. Summed over the polar modes, α is 0.92, and with a mean phonon of 31 meV the length √(ħ/2mω) is 17.8 Å. The polaron is bound by 29.1 meV, and its mass is 0.45.", "Holes, at the zone-boundary point k = (0.5, 0.5, −0.5): the conductivity mass is 0.51, and α uses ⟨√m⟩² = 0.68, over 2 bands. Summed over the polar modes, α is 1.23, and with a mean phonon of 32 meV the length √(ħ/2mω) is 13.3 Å. The polaron is bound by 39.4 meV, and its mass is 0.68. With the band's anisotropy, the coupling is taken to add to the polaron's mass as α = 1.62 would in a round band. By direction and band, the masses run from about 0.17 to 3.8 or more, so one mass stands for them only roughly.", "With so narrow a calculated gap, ε∞ and a light band's mass can be far off, and the polarons' values with them.", "The remaining notes are on the crystal's structure and ground state.", "At its size, the gap in r²SCAN is typically 20 to 40% too narrow, by our tests, and can be under half the real one."]}, "run_times": {"this_property": ["Our DFT code, r²SCAN DFPT Γ-point phonons, permittivity and Born charges with their ground state (12 atoms, 80 k-points, 160-point k-mesh for the field's response in a reduced basis, 896-point k-mesh for the sum of the electric susceptibility): 5.2 min on 16 vCPUs (AMD EPYC).", "Our DFT code, r²SCAN single point with band energies, 2 runs (12 atoms, 80 k-points, bands at 105 k-points): 10 to 11 s each on 16 vCPUs (AMD EPYC).", "Together these used 89 vCPU-minutes."]}}